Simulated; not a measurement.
{"formula": "BaMgF6", "space_group": "C2/m", "property": "electric field gradients and quadrupole couplings", "method": {"name": "r²SCAN", "program": "dft", "known_error": "In our tests on 74 crystals, none a known magnet or with a U, 83 quadrupole couplings lay typically 10% from the measured ones, but small ones can be far off, and in four salts with nearly degenerate d orbitals Fe's Mössbauer splittings were mostly 1.6 to 3 times too large."}, "notes": ["The gradients are for atoms at rest. Vzz is the tensor's principal value of largest size. A coupling is the size of eQVzz/h, for the isotope's tabulated quadrupole moment Q (Stone, IAEA, INDC(NDS)-0833, 2021). A site's number counts its element's sites in the structure's order.", "The gradients are those of the magnetic state, whose order, uneven filling of the orbitals or slight distortion can give a site a gradient or an asymmetry that the structure's symmetry forbids. Where it makes a site's atoms differ, the largest is given. An NQR line leaves out the hyperfine field of that order, which would split it.", "The remaining notes are on the crystal's structure and ground state.", "Where the moments lie on non-metals, the gap in r²SCAN can be far narrower than a hybrid functional's.", "r²SCAN can choose the wrong magnetic order, or give one to a crystal that really has none."], "caution": "The crystal's structure or ground state is in some doubt; see the notes after the results.", "structure": {"cell": {"a": 6.707, "b": 8.022, "c": 4.368, "beta": 96.75}, "sites": [["Ba", "2a", 0, 0, 0], ["Mg", "2d", 0, 0.5, 0.5], ["F", "4i", 0.2215, 0, 0.5463], ["F", "8j", 0.0841, 0.3276, 0.8299]], "relaxed_in": "r²SCAN", "starting_structure": "a calculated one from the Alexandria database"}, "values": {"sites": {"Ba": {"Vzz_1e21_V_per_m2": -12.4, "asymmetry": 0.08, "isotope": "137Ba", "quadrupole_coupling_size_MHz": 70.6, "highest_NQR_line_MHz": 35.3}, "Mg": {"Vzz_1e21_V_per_m2": -2.54, "asymmetry": 0.18, "Vzz_axis": "along a (towards a neighbouring F)", "isotope": "25Mg", "quadrupole_coupling_size_MHz": 12.2, "highest_NQR_line_MHz": 3.64}, "F1": {"Vzz_1e21_V_per_m2": 2.14, "asymmetry": 0.02}, "F2": {"Vzz_1e21_V_per_m2": 23.3, "asymmetry": 0.12}}}, "ground_state": {"method": "r²SCAN", "program": "dft", "energy_above_hull_meV_per_atom": 87, "magnetic_order": "ferromagnetic", "kind_of_order_is_decided_in_this_method": false}, "notes_on_the_results": {"notes": ["The remaining notes are on the crystal's structure and ground state.", "The magnetic order is undecided, since the lowest states are too close to rank with confidence.", "The gap depends on the order: in r²SCAN and on the same k-points, another state, with opposed spins and no net moment, has a gap that is 0.15 eV wider."]}, "run_times": {"this_property": ["r²SCAN single point with electric field gradients (8 atoms, 336 k-points, spin-polarised): 15 s on 16 vCPUs (AMD EPYC)."]}}